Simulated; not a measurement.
{"material": "amorphous Al₀.₈Si₀.₂O₁.₆ on InSb", "family": "amorphous insulators on silicon, germanium and other cubic channels", "design": {"channel": "InSb", "host": "Al", "guest": "Si", "share": 0.2, "nitrogen": 0}, "what": "one cell of amorphous Al₀.₈Si₀.₂O₁.₆", "formula": "Al36O72Si9", "method": "Quenched from the melt with the learned potential PET-MAD, which also gave the vibrations, and relaxed with its cell in r²SCAN (our DFT code). The gap with vibrations is from one snapshot, so its difference from the gap at rest is noisy. A gap is at Γ. It passes over one filled level for every 20 anions, and up to as many empty ones that are spread over fewer than ten atoms. Our DFT code is version 0.2.0, and VASP is version 6.6.1, in our patched build r10. PET-MAD gives forces in two ways, as the gradient of its energy and by a quicker direct prediction, which needn't agree with it. This cell was quenched with the gradient, and the glasses in the method's own check against measurements with the direct forces. The optical permittivity is from r²SCAN in VASP.", "check_against_measurements": {"summary": "This method failed its check, against internal photoemission from one group on 12 channels and photoemission from seven groups on silicon. Between channels, a change in the insulator's conduction edge over the channel's valence edge was 0.68 eV off (root mean square), where 0.5 was allowed and predicting no change gives 0.70. A change of insulator was 0.69 eV off for electrons, against 0.64, and 0.87 for holes, against 0.92. Without silica, both were about twice as far off as predicting no change. Against internal photoemission, the conduction edges of insulators other than silica lay 0.5 eV too low on silicon, on average, and 0.5 eV too high on germanium. Barriers for holes were 0.7 eV too high on average, and Al₂O₃'s and HfO₂'s on silicon 0.9 to 2.3 eV too high. Nine of the alloy channels weren't compared, SiGe among them. The channel's gap, which the barrier for electrons subtracts, is unchecked, as are the density, the permittivity and the bonds.", "properties": {}}, "caveats": ["By our own rule, a cell is partly crystallised if its cations' strongest Bragg peak is over half a perfect crystal's. Glassy ones have 0.15 to 0.4 of it, and some lie between.", "The hybrid's gaps of these glasses can miss those of real films by about 2 eV either way. Silica's is 9.9 eV against a measured 8.9 (Afanas'ev and Stesmans, 2000)."], "quench_ps": 13.8, "partly_crystallised": false, "density_g_cm3": 2.864, "optical_permittivity_zz": 2.6, "gap_ev": {"r2scan": 4.502, "hse06": 5.595, "dielectric_dependent_pbe0": 7.711, "dielectric_dependent_pbe0_with_vibrations": 7.385}, "cations": {"Al": {"anions_around": 4.583, "median_bond_angstrom": 1.809}, "Si": {"anions_around": 4.0, "median_bond_angstrom": 1.627}}, "largest_force_left_ev_angstrom": 0.033, "structure_from_learned_potential": {"lattice_angstrom": [[11.169, 0.0, 0.0], [0.0, 11.169, 0.0], [0.0, 0.0, 11.169]], "sites_fractional": [["O", 0.355, 0.0366, 0.4087], ["Al", 0.9092, 0.4801, 0.0477], ["O", 0.4995, 0.7002, 0.9084], ["O", 0.742, 0.8013, 0.9399], ["Al", 0.6585, 0.6705, 0.9738], ["O", 0.3727, 0.5255, 0.298], ["Al", 0.7718, 0.4188, 0.8615], ["O", 0.7479, 0.0161, 0.4594], ["O", 0.5646, 0.866, 0.0862], ["Al", 0.8099, 0.4568, 0.5436], ["O", 0.2178, 0.7335, 0.261], ["O", 0.4143, 0.8428, 0.7136], ["O", 0.1513, 0.0917, 0.4258], ["O", 0.9613, 0.9806, 0.5615], ["O", 0.4637, 0.7657, 0.2861], ["O", 0.723, 0.5868, 0.5296], ["O", 0.9434, 0.8344, 0.185], ["O", 0.005, 0.443, 0.1601], ["Al", 0.0962, 0.2012, 0.8896], ["Al", 0.9734, 0.4617, 0.3218], ["O", 0.3595, 0.2489, 0.9468], ["O", 0.9733, 0.1818, 0.805], ["O", 0.3342, 0.4584, 0.5585], ["O", 0.8089, 0.9044, 0.6771], ["O", 0.2891, 0.6452, 0.7029], ["Al", 0.0366, 0.6069, 0.5512], ["Si", 0.4295, 0.5908, 0.9783], ["O", 0.1154, 0.7707, 0.6172], ["Al", 0.6574, 0.5818, 0.7003], ["Al", 0.1097, 0.839, 0.1927], ["O", 0.932, 0.034, 0.3128], ["Al", 0.4441, 0.8941, 0.4003], ["O", 0.3828, 0.3229, 0.3903], ["Al", 0.6126, 0.7952, 0.2248], ["Al", 0.6646, 0.9667, 0.9927], ["O", 0.3623, 0.4889, 0.9013], ["O", 0.9157, 0.6416, 0.0553], ["Al", 0.2681, 0.8394, 0.6506], ["O", 0.2318, 0.988, 0.6243], ["Si", 0.8156, 0.0172, 0.5815], ["O", 0.175, 0.9809, 0.1957], ["O", 0.349, 0.9112, 0.9758], ["O", 0.537, 0.2743, 0.6192], ["Al", 0.4508, 0.8495, 0.867], ["O", 0.8931, 0.6092, 0.311], ["Al", 0.6285, 0.4256, 0.118], ["O", 0.6483, 0.7435, 0.7064], ["Al", 0.1043, 0.105, 0.1034], ["O", 0.5788, 0.9347, 0.8535], ["Al", 0.406, 0.3073, 0.551], ["Al", 0.8248, 0.146, 0.8209], ["O", 0.7624, 0.4169, 0.0402], ["O", 0.165, 0.6146, 0.4506], ["O", 0.1348, 0.4146, 0.329], ["O", 0.5627, 0.0906, 0.0441], ["Al", 0.4646, 0.3932, 0.2806], ["Al", 0.5267, 0.7883, 0.6147], ["O", 0.2042, 0.8358, 0.8137], ["O", 0.0812, 0.8459, 0.3781], ["O", 0.9801, 0.7672, 0.8006], ["O", 0.1159, 0.8248, 0.0254], ["O", 0.7231, 0.2703, 0.8282], ["Al", 0.4829, 0.989, 0.1391], ["Si", 0.7255, 0.3176, 0.3477], ["O", 0.7594, 0.4323, 0.691], ["O", 0.3775, 0.1016, 0.1718], ["O", 0.1695, 0.2004, 0.2195], ["Si", 0.3976, 0.5726, 0.6354], ["O", 0.955, 0.4815, 0.4899], ["O", 0.6286, 0.4221, 0.2864], ["Al", 0.6832, 0.2767, 0.66], ["Al", 0.2586, 0.0909, 0.2848], ["Al", 0.1313, 0.3446, 0.1666], ["O", 0.1725, 0.3517, 0.8539], ["O", 0.7328, 0.3278, 0.4947], ["O", 0.2943, 0.2066, 0.5806], ["O", 0.7512, 0.9826, 0.1756], ["O", 0.963, 0.0426, 0.081], ["O", 0.9304, 0.4399, 0.8939], ["Al", 0.9601, 0.8302, 0.6519], ["Al", 0.805, 0.6831, 0.4325], ["Al", 0.3588, 0.6653, 0.2258], ["Si", 0.1903, 0.7539, 0.4092], ["O", 0.548, 0.8937, 0.5101], ["O", 0.9181, 0.7197, 0.54], ["O", 0.6718, 0.1941, 0.3027], ["Si", 0.2079, 0.9112, 0.9383], ["O", 0.4997, 0.3295, 0.1373], ["O", 0.1605, 0.0521, 0.9455], ["O", 0.3029, 0.8167, 0.4731], ["O", 0.0745, 0.2479, 0.0358], ["O", 0.7782, 0.0188, 0.8933], ["O", 0.8549, 0.3569, 0.3067], ["O", 0.5114, 0.5208, 0.7088], ["Al", 0.4488, 0.1993, 0.0629], ["Al", 0.6875, 0.0408, 0.3194], ["Al", 0.714, 0.8665, 0.7994], ["Al", 0.0692, 0.4731, 0.8293], ["O", 0.5519, 0.5378, 0.0407], ["O", 0.3468, 0.6527, 0.0751], ["O", 0.74, 0.7781, 0.325], ["O", 0.4621, 0.6635, 0.5445], ["O", 0.7804, 0.1373, 0.658], ["O", 0.0666, 0.5485, 0.6927], ["O", 0.1123, 0.6075, 0.9038], ["Al", 0.842, 0.7046, 0.1925], ["Al", 0.0069, 0.721, 0.9505], ["O", 0.2495, 0.4075, 0.0857], ["O", 0.6944, 0.6802, 0.1348], ["Al", 0.2648, 0.4626, 0.4052], ["Si", 0.2628, 0.0812, 0.5236], ["Al", 0.1413, 0.6852, 0.7619], ["Al", 0.0318, 0.9921, 0.421], ["Si", 0.2883, 0.3739, 0.9518], ["Si", 0.8955, 0.9783, 0.1859], ["O", 0.708, 0.566, 0.8586], ["O", 0.5498, 0.9649, 0.287]]}, "structure_after_r2scan": {"lattice_angstrom": [[11.106, 0.244, -0.124], [0.244, 11.235, -0.188], [-0.124, -0.188, 11.049]], "sites_fractional": [["O", 0.3502, 0.0397, 0.4129], ["Al", 0.9121, 0.4859, 0.044], ["O", 0.4957, 0.6945, 0.9074], ["O", 0.7456, 0.8025, 0.94], ["Al", 0.6593, 0.677, 0.9741], ["O", 0.3759, 0.5262, 0.2962], ["Al", 0.7763, 0.4197, 0.8599], ["O", 0.736, 0.0143, 0.4544], ["O", 0.5647, 0.8564, 0.082], ["Al", 0.8139, 0.4527, 0.5415], ["O", 0.2181, 0.7346, 0.2667], ["O", 0.4103, 0.8413, 0.7142], ["O", 0.1418, 0.0961, 0.4328], ["O", 0.9538, 0.9785, 0.563], ["O", 0.4629, 0.7648, 0.2856], ["O", 0.7277, 0.5861, 0.5282], ["O", 0.9432, 0.8378, 0.1853], ["O", 0.0056, 0.4449, 0.1591], ["Al", 0.0947, 0.2023, 0.889], ["Al", 0.974, 0.4578, 0.3196], ["O", 0.362, 0.2402, 0.942], ["O", 0.9698, 0.1727, 0.8066], ["O", 0.338, 0.459, 0.5548], ["O", 0.8019, 0.9002, 0.6716], ["O", 0.2958, 0.6356, 0.7161], ["Al", 0.0381, 0.5989, 0.546], ["Si", 0.4297, 0.5867, 0.9765], ["O", 0.1222, 0.7826, 0.621], ["Al", 0.6616, 0.5814, 0.7009], ["Al", 0.1101, 0.8423, 0.1998], ["O", 0.9232, 0.0397, 0.3147], ["Al", 0.4429, 0.8972, 0.3994], ["O", 0.3882, 0.3226, 0.3808], ["Al", 0.6104, 0.7936, 0.2249], ["Al", 0.6658, 0.9614, 0.9975], ["O", 0.3655, 0.4787, 0.9027], ["O", 0.9218, 0.6452, 0.055], ["Al", 0.2633, 0.8582, 0.6546], ["O", 0.2326, 0.0079, 0.6366], ["Si", 0.8054, 0.0121, 0.5786], ["O", 0.1727, 0.9826, 0.1994], ["O", 0.3522, 0.9115, 0.9925], ["O", 0.5411, 0.2713, 0.6101], ["Al", 0.4487, 0.8446, 0.8698], ["O", 0.8953, 0.6079, 0.3121], ["Al", 0.6341, 0.4222, 0.1138], ["O", 0.6467, 0.7411, 0.7069], ["Al", 0.0951, 0.1088, 0.106], ["O", 0.5731, 0.9288, 0.8564], ["Al", 0.4081, 0.307, 0.5428], ["Al", 0.8207, 0.1418, 0.8227], ["O", 0.7693, 0.4178, 0.0366], ["O", 0.1671, 0.6191, 0.4525], ["O", 0.1388, 0.4174, 0.329], ["O", 0.5558, 0.0793, 0.0469], ["Al", 0.4705, 0.3928, 0.2764], ["Al", 0.5216, 0.7837, 0.6129], ["O", 0.2125, 0.8391, 0.8219], ["O", 0.0785, 0.8518, 0.3806], ["O", 0.9853, 0.7737, 0.8018], ["O", 0.1177, 0.827, 0.0305], ["O", 0.7244, 0.2746, 0.8266], ["Al", 0.4645, 0.9772, 0.1232], ["Si", 0.7321, 0.3133, 0.3424], ["O", 0.7642, 0.431, 0.689], ["O", 0.3707, 0.1038, 0.1704], ["O", 0.1583, 0.2022, 0.2264], ["Si", 0.4013, 0.5693, 0.6376], ["O", 0.9582, 0.4747, 0.4888], ["O", 0.6338, 0.4213, 0.2842], ["Al", 0.6865, 0.2783, 0.6562], ["Al", 0.2562, 0.0943, 0.2855], ["Al", 0.1334, 0.3448, 0.1661], ["O", 0.1711, 0.3487, 0.8535], ["O", 0.7401, 0.3238, 0.4913], ["O", 0.2919, 0.219, 0.5758], ["O", 0.7462, 0.98, 0.1679], ["O", 0.9557, 0.0464, 0.0822], ["O", 0.9359, 0.4448, 0.8885], ["Al", 0.961, 0.8316, 0.6521], ["Al", 0.8047, 0.6822, 0.4344], ["Al", 0.359, 0.6641, 0.2255], ["Si", 0.1893, 0.7581, 0.4173], ["O", 0.5468, 0.8873, 0.5123], ["O", 0.9232, 0.7173, 0.54], ["O", 0.6739, 0.1935, 0.2949], ["Si", 0.2075, 0.912, 0.9507], ["O", 0.5071, 0.3269, 0.1311], ["O", 0.1586, 0.0521, 0.9525], ["O", 0.3011, 0.8258, 0.4792], ["O", 0.0704, 0.2499, 0.0359], ["O", 0.7698, 0.0178, 0.8901], ["O", 0.8605, 0.3505, 0.3021], ["O", 0.5204, 0.5165, 0.7074], ["Al", 0.4483, 0.1952, 0.066], ["Al", 0.6765, 0.0408, 0.3117], ["Al", 0.712, 0.8674, 0.798], ["Al", 0.0737, 0.4788, 0.8262], ["O", 0.5527, 0.5367, 0.0441], ["O", 0.3429, 0.6525, 0.0722], ["O", 0.7411, 0.7803, 0.3271], ["O", 0.4577, 0.658, 0.5449], ["O", 0.7749, 0.1336, 0.6581], ["O", 0.0735, 0.5536, 0.6903], ["O", 0.1175, 0.6114, 0.904], ["Al", 0.8463, 0.7077, 0.1949], ["Al", 0.0083, 0.7245, 0.9522], ["O", 0.2531, 0.3991, 0.0871], ["O", 0.6997, 0.6789, 0.1343], ["Al", 0.2701, 0.4663, 0.4011], ["Si", 0.2574, 0.091, 0.5283], ["Al", 0.1502, 0.6886, 0.763], ["Al", 0.0255, 0.9985, 0.4252], ["Si", 0.2917, 0.3678, 0.9501], ["Si", 0.8914, 0.9813, 0.1847], ["O", 0.7119, 0.5686, 0.8605], ["O", 0.5416, 0.9623, 0.2816]]}, "run_times": ["r²SCAN and HSE06 on the channel's crystal in our DFT code (8 atoms): 59 s on 16 vCPUs (AMD EPYC).", "melt and quench of the insulator on the channel with PET-MAD, 10 runs (308 atoms): 777 to 3,212 s each on 16 vCPUs (AMD EPYC, Intel Xeon).", "r²SCAN relaxation of the stack in our DFT code, 10 runs (308 atoms): 251 to 1,322 s each on 16 vCPUs (AMD EPYC, Intel Xeon).", "melt, quench and vibrations of the glass with PET-MAD, on its energy's gradient, 6 runs (117 atoms): 5,749 to 5,872 s each on 4 vCPUs (AMD EPYC).", "r²SCAN relaxation of the glass in our DFT code, 6 runs (117 atoms): 71 to 146 s each on 16 vCPUs (AMD EPYC).", "levels of the glass in our DFT code, once with HSE06 and twice with dielectric-dependent PBE0, 6 runs (117 atoms): 137 to 496 s each on 16 vCPUs (AMD EPYC, Intel Xeon)."]}